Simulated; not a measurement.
{"material": "amorphous Ge₃₅As₂₈Se₃₇", "nominal_atomic_percent": {"As": 28.0, "Ge": 35.0, "Se": 37.0}, "how_its_cells_were_made": "A learned potential (a NEP) cooled 6 melts of about 100 atoms (starting temperature 1200 K) at 0.7 K/ps, under 0.3 GPa, and another, PET-MAD, annealed them. VASP, in r²SCAN+rVV10 without spin, then relaxed each glass's atoms and volume at 0 K. The melts were cooled under a load, which was chosen to bring six trial glasses near their measured densities. So fast a quench leaves more disorder than a real glass has, and the composition may really crystallise or unmix.", "cell": "Number 6 of 6. One cell's values scatter about the glass's.", "atoms_in_the_cell": {"As": 28, "Ge": 35, "Se": 37}, "structure": {"method": "A learned potential's quench, last relaxed in r²SCAN+rVV10 by our DFT code.", "cubic_cell_side_angstrom": 13.78, "positions_angstrom": {"As": [[8.61, 10.16, 12.9], [7.58, 2.77, 8.79], [2.32, 12.35, 5.9], [11.73, 11.37, 0.61], [5.47, 1.15, 2.23], [4.68, 11.8, 10.48], [11.13, 4.85, 13.27], [10.35, 0.63, 8.79], [11.35, 11.6, 10.73], [8.99, 12.22, 3.72], [11.11, 1.69, 2.11], [4.32, 12.31, 0.56], [12.86, 10.01, 11.93], [6.14, 4.7, 8.65], [3.76, 7.32, 6.98], [4.32, 0.99, 0.01], [7.87, 0.07, 11.07], [5.41, 10.89, 12.62], [12.16, 13.72, 6.14], [13.03, 2.28, 6.12], [10.29, 9.33, 0.72], [10.04, 12.28, 12.8], [7.69, 0.54, 1.19], [9.22, 2.08, 10.52], [8.81, 2.47, 2.13], [2.35, 12.48, 10.83], [2.12, 1.93, 1.61], [8.82, 6.02, 10.44]], "Ge": [[9.88, 6.43, 2.88], [1.26, 7.38, 2.94], [9.57, 9.93, 10.67], [4.23, 5.37, 5.55], [12.28, 2.77, 0.08], [11.16, 12.91, 2.49], [4.42, 8.46, 4.92], [8.89, 4.17, 0.33], [3.66, 9.08, 12.86], [6.72, 1.31, 12.86], [0.39, 12.98, 7.32], [3.33, 3.84, 2.42], [8.94, 9.92, 2.69], [11.18, 2.73, 7.73], [13.71, 0.28, 11.47], [0.98, 3.07, 13.63], [13.01, 12.68, 4.12], [9.0, 3.54, 6.83], [6.28, 0.77, 9.3], [11.8, 3.13, 4.07], [10.44, 7.78, 10.0], [2.69, 6.0, 1.35], [1.39, 7.76, 6.64], [3.99, 4.16, 10.12], [3.08, 1.89, 7.69], [2.18, 12.09, 13.26], [6.47, 8.85, 9.12], [8.52, 5.99, 7.96], [1.23, 10.1, 5.72], [6.12, 11.67, 3.39], [11.93, 5.96, 1.59], [12.58, 5.67, 7.55], [4.15, 9.87, 8.89], [1.05, 10.44, 10.42], [8.67, 13.75, 6.95]], "Se": [[10.76, 7.41, 7.63], [2.56, 9.38, 3.57], [11.49, 1.17, 12.29], [8.68, 1.62, 5.25], [8.02, 6.12, 1.45], [6.68, 9.73, 1.99], [1.68, 9.83, 0.12], [1.22, 5.44, 13.35], [2.76, 8.56, 10.58], [5.81, 3.8, 6.43], [0.37, 13.4, 0.14], [13.66, 10.8, 8.3], [11.81, 4.23, 9.47], [7.12, 3.67, 12.57], [0.75, 1.16, 8.56], [7.88, 10.82, 9.3], [5.56, 10.43, 5.48], [10.18, 4.81, 4.69], [7.28, 7.85, 7.1], [13.36, 4.4, 2.72], [5.7, 3.56, 2.39], [12.27, 7.7, 11.52], [5.32, 6.6, 3.77], [0.35, 7.28, 8.67], [4.17, 1.56, 10.09], [4.49, 7.19, 0.28], [2.47, 4.2, 8.21], [0.22, 6.58, 4.97], [1.56, 13.25, 3.84], [1.19, 2.4, 11.41], [9.4, 11.63, 6.0], [6.32, 13.27, 7.33], [2.61, 3.87, 4.68], [12.86, 10.37, 4.71], [6.84, 7.32, 10.95], [9.52, 8.27, 4.32], [13.12, 8.03, 1.62]]}}, "density": {"method": "The volume that VASP's r²SCAN+rVV10 gave after the learned potential's quench.", "known_error": "It was about 4% under the measured density in 32 chalcogenide glasses and films.", "g_per_cm3": 4.8}, "thermal_conductivity": {"method": "Calculated by the harmonic theory of Allen and Feldman, in r²SCAN+rVV10 without spin, by our plane-wave PAW DFT code. That relaxed the cell's atoms again at its volume, to 0.003 eV/Å, and found its force constants by perturbation theory, at 300 eV and Γ. They were interpolated to 4×4×4 wavevectors. The long-ranged forces of the Born charges are left out in this cell, where the filled and empty levels at that k-point, which may be a defect's, lie within 0.5 eV, and the levels there are smeared by 0.05 eV. A mode's diffusivity sums its couplings to the others by the heat flux, and we gave that sum's delta function a Gaussian's standard deviation of 0.45 meV, which is four spacings of the lower half of the modes. The modes have Bose–Einstein statistics, and the structure is frozen at every temperature. Anharmonicity, the long free paths of sound waves, any electrons' heat and a film's interfaces are left out.", "known_error": "It usually reads low, and it failed its check on changes. For about 35 chalcogenide glasses and films at room temperature, it gave a median of about 0.75 of the measured value, and 0.6 to 1.15 for eight in ten. Most bulk selenides read about 0.7, as did Ge₂Sb₂Te₅, the best-measured film, while one laboratory's films and two Te-rich glasses mostly read high. It followed the changes among bulk Ge–Ga–Se glasses, but among like tellurides it did worse than assuming none. Other temperatures are unchecked, and many such glasses soften or crystallise below 600 K.", "at_300_k_w_per_m_k": 0.18, "along_x_y_and_z_at_300_k_w_per_m_k": [0.187, 0.188, 0.164], "by_temperature_w_per_m_k": {"100 K": 0.159, "150 K": 0.171, "200 K": 0.176, "250 K": 0.178, "300 K": 0.18, "400 K": 0.181, "500 K": 0.182, "600 K": 0.182}}, "run_times": ["r²SCAN+rVV10 relaxation, perturbation theory and Allen–Feldman sums in our DFT code (100 atoms): 881 s on 16 vCPUs (AMD EPYC)."]}